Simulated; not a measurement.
{"formula": "Sr3Ga2O6", "space_group": "I4/mmm", "property": "band gap under pressure", "method": {"name": "r²SCAN, from cells of slightly less and more volume with the shape and atoms relaxed, at 0 K", "program": "dft", "known_error": "In our tests of r²SCAN on nine mostly stiff crystals without moments, the gap's dE/d ln V was on average 1.0 eV from the measured one and its dE/dP 7 meV per GPa, though a soft crystal's error per GPa can be many times that."}, "notes": ["The remaining notes are on the crystal's structure and ground state.", "The gap in r²SCAN is typically 20 to 30% too narrow, by our tests."], "structure": {"cell": {"a": 3.851, "c": 20.17}, "sites": [["Sr", "2a", 0, 0, 0], ["Sr", "4e", 0, 0, 0.1817], ["Ga", "4e", 0, 0, 0.3961], ["O", "4e", 0, 0, 0.3037], ["O", "8g", 0, 0.5, 0.0845]], "relaxed_in": "r²SCAN", "starting_structure": "a calculated one from the Open Quantum Materials Database"}, "values": {"gap_slope_with_pressure_meV_per_GPa": 37.9, "gap_slope_with_log_volume_eV": -4.76, "least_direct_gap_slope_with_log_volume_eV": -5.03, "hydrostatic_bulk_modulus_GPa": 126}, "ground_state": {"method": "r²SCAN", "program": "dft", "energy_above_hull_meV_per_atom": 16, "band_gap_eV": 1.78, "magnetic_order": "none"}, "notes_on_the_results": {"notes": ["With 2% less and more volume (steps of 0.02 in ln V), and the shape and atoms relaxed, the pressure changes by +2.63 and −2.40 GPa, which is a bulk modulus of 126 GPa. Each 1% of volume changes a by 0.31% and c by 0.38%.", "The r²SCAN gap changes by +96 meV when squeezed and by −94 meV when stretched, so dE/d ln V is −4.76 eV and dE/dP is 37.9 meV per GPa.", "The least direct gap changes by +101 meV when squeezed and by −100 meV when stretched, so its dE/d ln V is −5.03 eV and its dE/dP is 40.0 meV per GPa."]}, "run_times": {"this_property": ["r²SCAN relaxation in a fixed cell, 5 runs (11 atoms, 256 k-points): from 8 s (4 steps) to 21 s (6 steps) on 16 vCPUs (AMD EPYC), summing to 60 s.", "r²SCAN single point with band energies, 3 runs (11 atoms, 72 k-points, bands at 29 k-points): 8 s each on 4 vCPUs (Intel Xeon), summing to 24 s.", "Together these used 18 vCPU-minutes."]}}